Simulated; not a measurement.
{"formula": "ScGa(BO3)2", "space_group": "R-3", "property": "phonon spectrum", "method": {"name": "harmonic phonons by finite displacements in r²SCAN", "program": "The DFT code for the forces and phonopy 4.13 for the interpolation, with our own scripts for the force constants and sums", "known_error": "In our tests of r²SCAN on insulators without moments, the highest optical frequency at Γ, without any longitudinal shift, was typically 1.3% from the measured one (91 crystals) and the entropy at 298 K 1.2% (62), with nine in ten within about 6 and 4%, but one soft polar mode was 30% too low."}, "notes": ["The force constants are from frozen waves at 8 distinct wavevectors, on a superlattice that is at least 14 Å across.", "The LO–TO splitting is from Born charges and ε∞ found by perturbation theory with r²SCAN.", "The optical frequencies at Γ are without the shift of the longitudinal modes.", "The sums over the modes are given whether or not the crystal survives to each temperature, and leave out anharmonicity and thermal expansion.", "An instability between the calculated wavevectors could be missed, as could a weak one to a uniform strain.", "The Debye temperature is that of a Debye spectrum with the same mean frequency, and can lie far from the usual one, which rests on the sound waves.", "The dispersion's lines are in the reciprocal axes of the conventional cell, and run from Γ up to the wave that doubles the primitive cell. A point with * is interpolated, which is least sure for the lowest branches, and can make a real mode imaginary. At ζ = 0 the longitudinal modes have their shift for that direction.", "Wavevectors q are in the reciprocal axes of the conventional cell.", "The remaining notes are on the crystal's structure and ground state.", "The gap in r²SCAN is typically 20 to 30% too narrow, by our tests."], "values": {"has_imaginary_modes": false, "highest_frequency_cm-1": 1399, "optical_frequencies_at_gamma_cm-1": [211, 211, 236, 261, 261, 267, 267, 333, 356, 358, 358, 395, 395, 415, 500, 653, 653, 666, 666, 708, 750, 937, 943, 1230, 1230, 1240, 1240], "highest_longitudinal_frequency_at_gamma_cm-1": 1399, "frequencies_at_zone_boundary_cm-1": {"q = (0, 1/2, 1)": [125, 161, 172, 192, 230, 249, 266, 275, 285, 298, 353, 359, 360, 381, 414, 420, 436, 438, 619, 627, 658, 682, 726, 734, 943, 945, 1244, 1264, 1279, 1352], "q = (0, 0, 3/2)": [135, 135, 158, 158, 208, 258, 258, 271, 280, 280, 340, 342, 365, 365, 389, 389, 464, 503, 651, 651, 669, 669, 785, 788, 939, 942, 1228, 1228, 1242, 1242], "q = (1/2, 0, 1/2)": [158, 176, 186, 196, 231, 234, 247, 254, 306, 314, 322, 333, 377, 379, 384, 413, 439, 450, 619, 628, 667, 680, 727, 731, 942, 944, 1242, 1265, 1326, 1329]}, "dispersion_cm-1": {"(ζ, 0, 0)": {"ζ = 0": [0, 0, 0, 211, 228, 236, 261, 261, 267, 280, 333, 356, 358, 395, 395, 415, 483, 500, 653, 653, 666, 687, 708, 750, 937, 943, 1230, 1240, 1240, 1399], "ζ = 3/4": [117, 128, 170, 210, 227, 236, 265, 277, 286, 302, 321, 337, 363, 386, 400, 415, 437, 472, 636, 645, 664, 668, 748, 752, 941, 942, 1235, 1253, 1283, 1299], "ζ = 3/2": [125, 161, 172, 192, 230, 249, 266, 275, 285, 298, 353, 359, 360, 381, 414, 420, 436, 438, 619, 627, 658, 682, 726, 734, 943, 945, 1244, 1264, 1279, 1352]}, "(ζ, ζ, 0)": {"ζ = 0": [0, 0, 0, 211, 228, 236, 261, 261, 267, 280, 333, 356, 358, 395, 395, 415, 483, 500, 653, 653, 666, 687, 708, 750, 937, 943, 1230, 1240, 1240, 1399], "ζ = 1/3*": [149, 170, 181, 202, 232, 240, 256, 262, 308, 315, 335, 341, 362, 381, 389, 415, 434, 438, 626, 637, 659, 662, 728, 728, 943, 944, 1257, 1263, 1315, 1331], "ζ = 1/2": [125, 161, 172, 192, 230, 249, 266, 275, 285, 298, 353, 359, 360, 381, 414, 420, 436, 438, 619, 627, 658, 682, 726, 734, 943, 945, 1244, 1264, 1279, 1352]}, "(0, 0, ζ)": {"ζ = 0": [0, 0, 0, 211, 211, 261, 261, 267, 267, 319, 336, 356, 358, 358, 395, 395, 486, 500, 653, 653, 666, 666, 750, 816, 937, 944, 1230, 1230, 1240, 1240], "ζ = 3/4*": [76, 76, 129, 197, 197, 251, 251, 281, 281, 308, 335, 350, 361, 361, 393, 393, 474, 503, 652, 652, 667, 667, 761, 808, 938, 943, 1229, 1229, 1241, 1241], "ζ = 3/2": [135, 135, 158, 158, 208, 258, 258, 271, 280, 280, 340, 342, 365, 365, 389, 389, 464, 503, 651, 651, 669, 669, 785, 788, 939, 942, 1228, 1228, 1242, 1242]}}, "density_of_states": {"bin_width_cm-1": 100, "percent_of_modes": [1, 11, 18, 20, 11, 0, 13, 7, 0, 7, 0, 0, 10, 4]}, "mean_frequency_cm-1": 548, "mean_frequency_by_element_cm-1": {"Sc": 269, "Ga": 227, "B": 901, "O": 531}, "debye_temperature_of_the_mean_frequency_K": 1052, "widest_gap_cm-1": 281, "branch_groups": [{"branches": 18, "range_cm-1": [0, 503], "kinetic_energy_percent": {"O": 59, "Ga": 16, "Sc": 16}}, {"branches": 4, "range_cm-1": [618, 687], "kinetic_energy_percent": {"O": 91}}, {"branches": 2, "range_cm-1": [708, 816], "kinetic_energy_percent": {"B": 65, "O": 34}}, {"branches": 2, "range_cm-1": [937, 945], "kinetic_energy_percent": {"O": 99}}, {"branches": 4, "range_cm-1": [1226, 1399], "kinetic_energy_percent": {"B": 74, "O": 26}}], "zero_point_energy_meV_per_atom": 102.0, "vibrational_free_energy_meV_per_atom": {"50 K": 102, "100 K": 101, "200 K": 96, "298 K": 86, "600 K": 24, "1000 K": -107}, "vibrational_entropy_J_per_K_mol_atoms": {"50 K": 0.3, "100 K": 2.1, "200 K": 7.5, "298 K": 12.8, "600 K": 25.7, "1000 K": 37.1}, "isochoric_heat_capacity_J_per_K_mol_atoms": {"50 K": 1.0, "100 K": 4.7, "200 K": 11.3, "298 K": 15.3, "600 K": 21.0, "1000 K": 23.3}, "isochoric_specific_heat_at_298_K_J_per_g_K": 0.659, "mean_on_site_force_constant_N_per_m": {"Sc": 232, "Ga": 259, "B": 620, "O": 346}, "rms_displacement_along_one_axis_at_298_K_Å": {"Sc": 0.064, "Ga": 0.06, "B": 0.064, "O": 0.07}, "rms_displacement_along_one_axis_at_0_K_Å": {"Sc": 0.041, "Ga": 0.036, "B": 0.05, "O": 0.052}, "rms_displacement_by_axis_at_298_K_Å": {"Sc": {"c": 0.062, "perpendicular to c": 0.065}, "Ga": {"c": 0.063, "perpendicular to c": 0.058}, "B": {"c": 0.072, "perpendicular to c": 0.061}, "O": {"c": 0.079, "perpendicular to c": 0.065}}}, "structure": {"cell": {"a": 4.659, "c": 14.808}, "sites": [["Sc", "3a", 0, 0, 0], ["Ga", "3b", 0, 0, 0.5], ["B", "6c", 0, 0, 0.2442], ["O", "18f", 0.0129, 0.3018, 0.2461]], "relaxed_in": "r²SCAN", "starting_structure": "a calculated one, made by putting other elements into a structure from the Materials Project or the Crystallography Open Database and relaxing it with the learned potential PET-OMat"}, "ground_state": {"method": "r²SCAN", "program": "dft", "energy_above_hull_meV_per_atom": 0, "magnetic_order": "none"}, "notes_on_the_results": {"notes": ["The zone's boundary is listed only where a wave doubles the cell. The softest mode there has 50% of its kinetic energy on Ga, 31% on Sc and 16% on O."]}, "run_times": {"this_property": ["r²SCAN single point, 51 runs: from 8 s (10 atoms, 128 k-points) to 31 s (20 atoms, 64 k-points) on 4 vCPUs, summing to 19 min.", "r²SCAN single point, 60 runs (40 atoms, 32 k-points): 10 to 20 s each on 16 vCPUs (AMD EPYC), summing to 16 min.", "r²SCAN DFPT permittivity and Born charges with their ground state (10 atoms, 100 k-points, further k-points of its own for the field's response): 7 s on 16 vCPUs (AMD EPYC).", "phonopy, phonon spectrum and thermal properties from given force constants (10 atoms): 7 s on 4 vCPUs (AMD EPYC).", "phonopy, phonon density of states from given force constants (10 atoms): 5 s on 4 vCPUs (AMD EPYC).", "phonopy, phonon dispersion from given force constants (10 atoms): 2 s on 4 vCPUs (AMD EPYC).", "Together these used 5.6 vCPU-hours."]}}